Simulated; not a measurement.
{"formula": "Gd2CBr", "space_group": "P6_3/mmc", "property": "electric field gradients and quadrupole couplings", "method": {"name": "r²SCAN", "program": "dft", "known_error": "In our tests on 74 crystals, none a known magnet or with a U, 83 quadrupole couplings lay typically 10% from the measured ones, but small ones can be far off, and in four salts with nearly degenerate d orbitals Fe's Mössbauer splittings were mostly 1.6 to 3 times too large."}, "notes": ["The gradients are for atoms at rest. Vzz is the tensor's principal value of largest size. A coupling is the size of eQVzz/h, for the isotope's tabulated quadrupole moment Q (Stone, IAEA, INDC(NDS)-0833, 2021).", "Spin–orbit coupling is left out, which can move the gradients at and beside Gd. In our tests it moved some heavy elements' by next to nothing, and Bi's in Bi₂Se₃ by over half.", "The gradient at Gd is less sure than the known error says: in our tests on three metals, Gd's was 0.4 to 1.6 times the measured one.", "The gradients are those of the magnetic state, whose order, uneven filling of the orbitals or slight distortion can give a site a gradient or an asymmetry that the structure's symmetry forbids. Where it makes a site's atoms differ, the largest is given. An NQR line leaves out the hyperfine field of that order, which would split it.", "The remaining notes are on the crystal's structure and ground state.", "r²SCAN can choose the wrong magnetic order in a metal."], "caution": "Some of these results are doubtful; see the notes after them.", "structure": {"cell": {"a": 3.733, "c": 14.295}, "sites": [["Gd", "4f", "1/3", "2/3", 0.5899], ["C", "2a", 0, 0, 0], ["Br", "2c", "1/3", "2/3", 0.25]], "relaxed_in": "r²SCAN", "starting_structure": "a calculated one from the Materials Project"}, "values": {"sites": {"Gd": {"Vzz_1e21_V_per_m2": 10.2, "asymmetry": 0.0, "isotope": "155Gd", "quadrupole_coupling_size_MHz": 312, "highest_NQR_line_MHz": 156}, "C": {"Vzz_1e21_V_per_m2": 0.52, "asymmetry": 0.0}, "Br": {"Vzz_1e21_V_per_m2": 9.26, "asymmetry": 0.0, "Vzz_axis": "along c", "isotope": "79Br", "quadrupole_coupling_size_MHz": 69.1, "highest_NQR_line_MHz": 34.6}}}, "ground_state": {"method": "r²SCAN", "program": "dft", "energy_above_hull_meV_per_atom": 0, "magnetic_order": "ferromagnetic"}, "notes_on_the_results": {"notes": ["By Löwdin's projections, Br's p orbital along the axis of Vzz holds 1.73 electrons, and the two across it 1.81 each on average. These counts move charge from anions to cations, so they compare only between sites with like neighbours, and to about 0.03 electron. In our tests an imbalance of under 0.2 electron followed the gradient poorly.", "At Gd and C, a coarser mesh of k-points may change the gradient by up to a quarter, or by 0.04 × 10²¹ V/m² where it is small."]}, "run_times": {"this_property": ["r²SCAN single point with electric field gradients, 2 runs (8 atoms, spin-polarised): 29 s (1,445 k-points) and 57 s (2,904 k-points) on 16 vCPUs (AMD EPYC).", "r²SCAN single point (8 atoms, 676 k-points, spin-polarised): 64 s on 4 vCPUs (AMD EPYC).", "Together these used 27 vCPU-minutes."]}}